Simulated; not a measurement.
{"subject": "A step of wet etching: the Si–Si bond of SiH₂(SiH₃)–SiH₃, attacked in water by OH⁻, with 3 further water molecules", "context": "The cluster is a free molecule that stands for one site of silicon, with no lattice to hold it. The etchant is met in TMAH, KOH and ammonia baths. Clusters and etchants are crossed systematically, so this needn't be a workable etch, and one step's rate isn't a film's etch rate.", "cluster_smiles": "[SiH3][SiH2:1][SiH3:2]", "etchant_smiles": "[OH-:3]", "numbered_atoms": "1 is the centre, 2 leaves it, and 3 or an atom like it attacks. Protons on N, O, S and halogens are free to move, so the names are of the starting forms.", "total_charge": -1, "method": {"search": "A learned potential (OrbMol-v2), with a correction for the solvent that we fitted to DFT, searched at random for the complexes, intermediates and saddles, with protons passing directly or by way of the other molecules. It kept only paths on which the named etchant breaks the named bond, though a water may bind the centre too, and which leave the cluster's other bonds whole. So an attack by another of the molecules, on another bond or on a capping group may be faster. Most of that search ran on a quicker network that we taught to copy the potential, which then refined the lowest. All structures are closed shells, so no path by way of radicals, or of the solid's own electrons and holes, was searched.", "structures_and_vibrations": "B3LYP-D4 in PySCF, in a C-PCM continuum of water with SMD's radii (but at least 2 Å for metals), then converged the lowest candidates, followed each saddle downhill to both its ends by relaxations in short steps, and gave the vibrations, by differences of its forces. Its basis is def2-SVP on H to F, and def2-TZVP on heavier atoms without the main groups' f functions, with diffuse functions on N, chalcogens and halogens. Every structure, vibration and energy here is from DFT or beyond. ", "energies": "Final energies are single points by PySCF, in the def2-TZVPD basis with density fitting, in SMD's continuum of water at 25 °C, with SMD18's radii for Br and I and at least 2 Å for each metal. Elements past Kr have def2's scalar-relativistic core potentials, and there is no other relativity, no spin–orbit coupling and no counterpoise correction. The second continuum is C-PCM, with 1.2 times the van der Waals radii (1.32 Å for H, and at least 2.4 Å for metals) and no surface tensions. The values in a vacuum are on the same structures. There most ions with two or more negative charges don't bind their last electrons, which only the basis holds in. CCSD(T) is a composite estimate of its basis limit in a vacuum, with ωB97M-V's solvation energy added: Hartree–Fock in quadruple zeta, MP2's correlation extrapolated from triple and quadruple zeta (both by PySCF), and Psi4's DLPNO-CCSD(T) less its local MP2 in triple zeta, with its normal cut-offs, but for a tight one on pairs and looser ones on triples. The bases are jun-cc-pV(n+d)Z for H, B to F and Al to Cl, cc-pwCVnZ for the d block, and aug-cc-pwCVnZ less its highest diffuse shell for the heavier p block, with core potentials from Cu on. The d block's outer cores and the heavier p block's d shells are correlated, and other cores are frozen. On 14 small reactions of ours, the local approximation was 0.014 eV (0.6% of their mean size) from canonical CCSD(T) on average, and at most 0.04 eV (3%), and bound every complex a little too weakly.", "charges_and_bond_orders": "Charges, Wiberg's bond orders (both in intrinsic atomic orbitals) and frontier levels are ωB97M-V's in SMD. Atoms are numbered by their lines in that point's own structure, and angles are in degrees.", "free_energies": "A free energy adds to each method's energy the zero-point and thermal terms of a rigid rotor and harmonic oscillator, with Grimme's free-rotor entropy for soft modes, at 1 mol/L. Each state is the lowest arrangement that was found for it, with no symmetry number or entropy of conformers, so values are for one bond. Changes of conformer and of hydrogen bonds, the moves of protons away from an intermediate's centre or within the reactants' and products' complexes, and a metal's uptake of water are all taken to be fast.", "barriers_and_rates": "The barrier is the largest rise in free energy along the path, from the separate reactants, their complex, or any intermediate that is reached before that rise's top. B3LYP-D4, with estimated thermal terms, judges which minima off the path are so reached. But where such a minimum seemed deep enough to raise the barrier, and its way in lay within about 30 kJ/mol of that top, ωB97M-V at 25 °C settles it for all methods. Every method's barrier is along the path that is lowest by ωB97M-V, which needn't be its own lowest. Rates are Eyring's, with no tunnelling or recrossing. The continuum is that of pure water at 25 °C at every temperature, which is a rough stand-in for a hot or concentrated bath, and its own entropy is counted in the energy. Bringing molecules together costs a gas's entropy here, so a barrier from the separate reactants probably grows too fast with temperature, by roughly 15 kJ/mol in 100 K, and these rates give no reliable activation energy."}, "known_errors": "These calculations missed their check against measurements, in every method. On 31 measured rates of molecules in water, ωB97M-V's barriers are 13 kJ/mol (17%) off on average, which is over a hundredfold in rate. It orders 49 of 53 clearly different pairs of molecules' rates rightly, but its differences are about as far off as the measured ones are large. Against 19 etch rates of Si, Ge and their compounds, each taken as one site's barrier, it's 27 kJ/mol (30%) off, and orders only 16 of 21 clear pairs rightly, so it doesn't predict selectivities. Its 22 activation energies are 30 kJ/mol (51%) too low on average. No molecule tested an oxidation, fluoride's attack on Si, or any bond of Si or Ge but Si–O, and nothing tested HfO₂, ZrO₂, a low-k film or any III–V compound but AlN. For Si–Si and Si–H bonds, ωB97M-V's barriers are 4 kJ/mol (5%) off on average against five etch rates of silicon, in baths with no oxidant. Water's own path also runs in such a bath, so a barrier above water's doesn't mean that this etchant slows the step. In our own tests, three new searches in place of the one, with an earlier and less thorough way of following them up, moved 102 barriers by 4 kJ/mol (6%) on average, 13 of them by over 10, and by at most 26. Converging and vibrating the structures again in a triple-zeta basis on every atom moved 21 smaller cases' barriers by 1.2 kJ/mol (1.4%) on average, and by at most 4. The forces leave out the grid's response. Adding it, on a finer grid, moved 34 structures' free energies by 0.3 kJ/mol on average (0.4% of a typical barrier), and by at most 3.", "separate_reactants": {"about": "The zero of every level is the cluster alone at 1 mol/L, and the etchant together with its waters at 1 mol/L, each in the continuum.", "cluster": {"centre": "Si2", "centre's_charge": 0.2, "centre's_neighbours": [{"atoms": "Si2–Si3", "group": "SiH₃, which leaves", "length_ang": 2.348, "bond_order": 1.01, "charge": 0.4}, {"atoms": "Si2–Si1", "group": "SiH₃", "length_ang": 2.347, "bond_order": 1.01, "charge": 0.4, "angle_from_the_leaving_atom": 111}, {"atoms": "Si2–H7", "group": "H", "length_ang": 1.489, "bond_order": 0.96, "charge": -0.11, "angle_from_the_leaving_atom": 110}, {"atoms": "Si2–H8", "group": "H", "length_ang": 1.489, "bond_order": 0.96, "charge": -0.11, "angle_from_the_leaving_atom": 110}], "highest_filled_eV": -9.796, "lowest_empty_eV": 1.121}, "etchant_with_its_waters": {"molecules": "OH⁻ + 3 H₂O", "highest_filled_eV": -9.85}}, "mechanism": "associative: the centre takes a new group, and the bond breaks afterwards", "lowest_path_found": [{"point": "the reactants' complex", "molecules": "Si₃H₈ + OH⁻ + 3 H₂O", "free_energy_at_25_C_kJ_per_mol": {"ωB97M-V": 32.4, "PBE0-D3(BJ)": 32.9, "r²SCAN-D4": 31.3, "LC-ωPBE-D3(BJ)": 32.4, "CCSD(T)": 34.3, "ωB97M-V in C-PCM": 38.8}, "energy_without_thermal_terms_by_ωB97M-V_kJ_per_mol": -20.9, "centre": "Si2", "centre's_charge": 0.19, "centre's_neighbours": [{"atoms": "Si2–Si3", "group": "SiH₃, which leaves", "length_ang": 2.347, "bond_order": 1.01, "charge": 0.4}, {"atoms": "Si2–Si1", "group": "SiH₃", "length_ang": 2.347, "bond_order": 1.01, "charge": 0.4, "angle_from_the_leaving_atom": 110}, {"atoms": "Si2–H11", "group": "H", "length_ang": 1.487, "bond_order": 0.96, "charge": -0.11, "angle_from_the_leaving_atom": 111}, {"atoms": "Si2–H12", "group": "H", "length_ang": 1.49, "bond_order": 0.96, "charge": -0.11, "angle_from_the_leaving_atom": 109}]}, {"point": "saddle 1", "what": "Between the two ends of its descents, Si2–O4 forms.", "unstable_mode_per_cm": "97i", "that_mode_mostly_changes": ["Si2–O4"], "free_energy_at_25_C_kJ_per_mol": {"ωB97M-V": 47.6, "PBE0-D3(BJ)": 52.3, "r²SCAN-D4": 48.3, "LC-ωPBE-D3(BJ)": 55.7, "CCSD(T)": 54.3, "ωB97M-V in C-PCM": 40.8}, "energy_without_thermal_terms_by_ωB97M-V_kJ_per_mol": -19.9, "centre": "Si2", "centre's_charge": 0.3, "centre's_neighbours": [{"atoms": "Si2–Si3", "group": "SiH₃, which leaves", "length_ang": 2.34, "bond_order": 0.99, "charge": 0.38}, {"atoms": "Si2–Si1", "group": "SiH₃", "length_ang": 2.341, "bond_order": 0.99, "charge": 0.38, "angle_from_the_leaving_atom": 116}, {"atoms": "Si2–O4", "group": "OH", "length_ang": 2.232, "bond_order": 0.19, "charge": -0.9, "hydrogen_bonds_accepted": 2, "angle_from_the_leaving_atom": 83}, {"atoms": "Si2–H11", "group": "H", "length_ang": 1.54, "bond_order": 0.83, "charge": -0.24, "angle_from_the_leaving_atom": 99}, {"atoms": "Si2–H12", "group": "H", "length_ang": 1.487, "bond_order": 0.93, "charge": -0.14, "angle_from_the_leaving_atom": 119}]}, {"point": "intermediate 1", "what": "an adduct", "molecules": "Si₃H₉O⁻ + 3 H₂O", "free_energy_at_25_C_kJ_per_mol": {"ωB97M-V": 36.4, "PBE0-D3(BJ)": 40.2, "r²SCAN-D4": 37.5, "LC-ωPBE-D3(BJ)": 45.4, "CCSD(T)": 42.4, "ωB97M-V in C-PCM": 28.8}, "energy_without_thermal_terms_by_ωB97M-V_kJ_per_mol": -30.9, "centre": "Si2", "centre's_charge": 0.4, "centre's_neighbours": [{"atoms": "Si2–Si3", "group": "SiH₃, which leaves", "length_ang": 2.349, "bond_order": 0.96, "charge": 0.34}, {"atoms": "Si2–Si1", "group": "SiH₃", "length_ang": 2.349, "bond_order": 0.96, "charge": 0.34, "angle_from_the_leaving_atom": 117}, {"atoms": "Si2–O4", "group": "OH", "length_ang": 1.909, "bond_order": 0.35, "charge": -0.88, "hydrogen_bonds_accepted": 2, "angle_from_the_leaving_atom": 95}, {"atoms": "Si2–H11", "group": "H", "length_ang": 1.593, "bond_order": 0.73, "charge": -0.29, "angle_from_the_leaving_atom": 87}, {"atoms": "Si2–H12", "group": "H", "length_ang": 1.497, "bond_order": 0.9, "charge": -0.17, "angle_from_the_leaving_atom": 121}]}, {"point": "saddle 2", "what": "Between the two ends of its descents, Si2–Si3 breaks.", "unstable_mode_per_cm": "112i", "that_mode_mostly_changes": ["Si2–Si3"], "free_energy_at_25_C_kJ_per_mol": {"ωB97M-V": 54.0, "PBE0-D3(BJ)": 58.5, "r²SCAN-D4": 56.4, "LC-ωPBE-D3(BJ)": 72.1, "CCSD(T)": 60.1, "ωB97M-V in C-PCM": 46.0}, "energy_without_thermal_terms_by_ωB97M-V_kJ_per_mol": -8.8, "centre": "Si2", "centre's_charge": 0.64, "centre's_neighbours": [{"atoms": "Si2–Si3", "group": "SiH₃, which leaves", "length_ang": 2.718, "bond_order": 0.54, "charge": -0.02}, {"atoms": "Si2–Si1", "group": "SiH₃", "length_ang": 2.348, "bond_order": 0.95, "charge": 0.32, "angle_from_the_leaving_atom": 85}, {"atoms": "Si2–O4", "group": "OH", "length_ang": 1.73, "bond_order": 0.61, "charge": -0.85, "hydrogen_bonds_accepted": 2, "angle_from_the_leaving_atom": 87}, {"atoms": "Si2–H11", "group": "H", "length_ang": 1.536, "bond_order": 0.75, "charge": -0.26, "angle_from_the_leaving_atom": 175}, {"atoms": "Si2–H12", "group": "H", "length_ang": 1.498, "bond_order": 0.88, "charge": -0.18, "angle_from_the_leaving_atom": 84}]}, {"point": "intermediate 2", "what": "an intermediate with the bond broken and a new group on the centre", "molecules": "Si₂H₆O + SiH₃⁻ + 3 H₂O", "free_energy_at_25_C_kJ_per_mol": {"ωB97M-V": 36.2, "PBE0-D3(BJ)": 45.0, "r²SCAN-D4": 39.7, "LC-ωPBE-D3(BJ)": 57.9, "CCSD(T)": 43.3, "ωB97M-V in C-PCM": 30.8}, "energy_without_thermal_terms_by_ωB97M-V_kJ_per_mol": -23.2, "centre": "Si2", "centre's_charge": 0.84, "centre's_neighbours": [{"atoms": "Si2–Si3", "group": "SiH₃, which leaves", "length_ang": 4.164, "bond_order": 0, "charge": -0.21}, {"atoms": "Si2–Si1", "group": "SiH₃", "length_ang": 2.353, "bond_order": 0.97, "charge": 0.33, "angle_from_the_leaving_atom": 68}, {"atoms": "Si2–O4", "group": "OH", "length_ang": 1.662, "bond_order": 0.75, "charge": -0.89, "hydrogen_bonds_accepted": 2, "angle_from_the_leaving_atom": 43}, {"atoms": "Si2–H11", "group": "H", "length_ang": 1.489, "bond_order": 0.91, "charge": -0.17, "angle_from_the_leaving_atom": 122}, {"atoms": "Si2–H12", "group": "H", "length_ang": 1.488, "bond_order": 0.91, "charge": -0.17, "angle_from_the_leaving_atom": 129}]}, {"point": "saddle 3", "what": "Between the two ends of its descents, H16 moves from O4 to Si3.", "unstable_mode_per_cm": "866i", "that_mode_mostly_changes": ["O4–H16", "Si3–H16"], "free_energy_at_25_C_kJ_per_mol": {"ωB97M-V": 34.3, "PBE0-D3(BJ)": 40.2, "r²SCAN-D4": 30.3, "LC-ωPBE-D3(BJ)": 53.8, "CCSD(T)": 41.3, "ωB97M-V in C-PCM": 28.1}, "energy_without_thermal_terms_by_ωB97M-V_kJ_per_mol": -11.8, "note": "By ωB97M-V, with the thermal terms, it lies under a neighbouring minimum, and so is no barrier from that side.", "centre": "Si2", "centre's_charge": 0.83, "centre's_neighbours": [{"atoms": "Si2–Si3", "group": "SiH₃, which leaves", "length_ang": 4.117, "bond_order": 0, "charge": -0.08}, {"atoms": "Si2–Si1", "group": "SiH₃", "length_ang": 2.348, "bond_order": 0.98, "charge": 0.35, "angle_from_the_leaving_atom": 150}, {"atoms": "Si2–O4", "group": "OH", "length_ang": 1.65, "bond_order": 0.79, "charge": -0.93, "hydrogen_bonds_accepted": 2, "angle_from_the_leaving_atom": 41}, {"atoms": "Si2–H11", "group": "H", "length_ang": 1.492, "bond_order": 0.9, "charge": -0.18, "angle_from_the_leaving_atom": 86}, {"atoms": "Si2–H12", "group": "H", "length_ang": 1.492, "bond_order": 0.9, "charge": -0.18, "angle_from_the_leaving_atom": 89}], "other_changing_bonds": [{"atoms": "Si3–H16", "length_ang": 1.915, "bond_order": 0.46}, {"atoms": "O4–H16", "length_ang": 1.166, "bond_order": 0.46}], "other_imaginary_modes_counted_as_real_per_cm": ["16i"]}, {"point": "the products' complex", "molecules": "Si₂H₅O⁻ + SiH₄ + 3 H₂O", "free_energy_at_25_C_kJ_per_mol": {"ωB97M-V": -64.3, "PBE0-D3(BJ)": -43.3, "r²SCAN-D4": -57.6, "LC-ωPBE-D3(BJ)": -48.1, "CCSD(T)": -58.9, "ωB97M-V in C-PCM": -63.2}, "energy_without_thermal_terms_by_ωB97M-V_kJ_per_mol": -122.8, "centre": "Si2", "centre's_charge": 0.88, "centre's_neighbours": [{"atoms": "Si2–Si3", "group": "SiH₄, which leaves", "length_ang": 4.474, "bond_order": 0, "charge": 0.56}, {"atoms": "Si2–Si1", "group": "SiH₃", "length_ang": 2.364, "bond_order": 0.93, "charge": 0.29}, {"atoms": "Si2–O4", "group": "O", "length_ang": 1.609, "bond_order": 0.93, "charge": -1.08, "hydrogen_bonds_accepted": 2}, {"atoms": "Si2–H11", "group": "H", "length_ang": 1.502, "bond_order": 0.87, "charge": -0.21}, {"atoms": "Si2–H12", "group": "H", "length_ang": 1.501, "bond_order": 0.87, "charge": -0.21}]}], "barrier": {"at_25_C_kJ_per_mol": {"ωB97M-V": 54.0, "PBE0-D3(BJ)": 58.5, "r²SCAN-D4": 56.4, "LC-ωPBE-D3(BJ)": 72.1, "CCSD(T)": 60.1, "ωB97M-V in C-PCM": 46.0}, "range_over_the_methods_kJ_per_mol": 26.1, "that_range_as_percent_of_ωB97M-V's_barrier": 48, "by_ωB97M-V_it_runs": "from the separate reactants to saddle 2", "its_parts_by_ωB97M-V_kJ_per_mol": {"energy_in_a_vacuum": -77.2, "the_continuum": 68.4, "zero_point_energy": 11.3, "thermal_enthalpy": -1.0, "minus_T_times_entropy": 52.5}, "the_same_rise_by_the_structures'_B3LYP-D4_kJ_per_mol": 77.6}, "rates": [{"celsius": 25, "barrier_by_ωB97M-V_kJ_per_mol": 54.0, "log10_of_the_rate_per_second_with_1_mol_per_L_of_etchant": {"ωB97M-V": 3.3, "PBE0-D3(BJ)": 2.5, "r²SCAN-D4": 2.9, "LC-ωPBE-D3(BJ)": 0.2, "CCSD(T)": 2.3, "ωB97M-V in C-PCM": 4.7}, "log10_of_the_dilute_rate_constant_from_the_separate_reactants_by_ωB97M-V_L_per_mol_s": 3.3}, {"celsius": 80, "barrier_by_ωB97M-V_kJ_per_mol": 63.5, "log10_of_the_rate_per_second_with_1_mol_per_L_of_etchant": {"ωB97M-V": 3.5, "PBE0-D3(BJ)": 2.8, "r²SCAN-D4": 3.1, "LC-ωPBE-D3(BJ)": 0.8, "CCSD(T)": 2.6, "ωB97M-V in C-PCM": 4.7}}], "net_reaction": {"about": "That bond's reaction with the neutral reagent, between separate molecules in the continuum with no explicit water, each at 1 mol/L but for water, which is pure. Against eight measured equilibria, ωB97M-V's net reactions are 28 kJ/mol (109%) too favourable for the four in which HF replaces a borate's OH, and 6 (47%) off on average for the rest.", "smiles": "O + [SiH3][SiH2][SiH3] >> O[SiH2][SiH3] + [SiH4]", "free_energy_at_25_C_kJ_per_mol": {"ωB97M-V": -72.9, "PBE0-D3(BJ)": -51.1, "r²SCAN-D4": -63.9, "LC-ωPBE-D3(BJ)": -58.8, "CCSD(T)": -66.5, "ωB97M-V in C-PCM": -77.0}, "energy_without_thermal_terms_by_ωB97M-V_kJ_per_mol": -57.0}, "starts_in_the_search": 8795, "series": ["Si–SiH₃, with H or SiH₃ on the centre, in which what changes is the number of SiH₃ groups on the centre", "Si(SiH₃)–SiH₃, with H or OH on the centre, in which what changes is the number of OH groups on the centre", "Si(SiH₃)–SiH₃, with H or F on the centre, in which what changes is the number of F groups on the centre", "MH₂ with two M′H₃ groups, one of which leaves, in which what changes is the elements M and M′", "SiH₂(SiH₃)–SiH₃ with each etchant"], "structures_ang": {"the separate cluster": ["Si 0.111 -1.782 0.814", "Si -0.860 0.305 0.353", "Si 0.521 1.559 -1.073", "H 0.327 -2.533 -0.451", "H 1.427 -1.596 1.481", "H -0.759 -2.597 1.703", "H -2.189 0.105 -0.289", "H -1.071 1.049 1.626", "H -0.070 2.893 -1.359", "H 0.709 0.839 -2.360", "H 1.854 1.757 -0.445"], "the reactants' complex": ["Si -2.465 0.725 -0.942", "Si -1.872 -0.294 1.088", "Si -0.689 1.217 2.440", "O 0.128 -1.729 -2.114", "O 3.779 0.353 -2.047", "O 2.039 -1.218 1.501", "O 1.550 -0.020 -0.759", "H -3.080 -0.248 -1.883", "H -1.280 1.339 -1.592", "H -3.457 1.802 -0.674", "H -1.062 -1.516 0.840", "H -3.114 -0.708 1.800", "H 0.445 1.818 1.692", "H -1.603 2.315 2.859", "H -0.162 0.558 3.663", "H 0.655 -1.046 -1.571", "H 2.892 0.229 -1.561", "H 3.560 0.285 -2.988", "H 1.824 -0.735 0.630", "H 1.243 -1.732 1.700", "H -0.405 -2.205 -1.461", "H 1.071 0.810 -0.621"], "saddle 1": ["Si -0.529 2.534 -1.140", "Si -0.960 0.236 -1.261", "Si 0.560 -1.023 -2.519", "O 0.649 0.122 0.282", "O -0.346 1.048 2.513", "O -0.616 -1.599 3.383", "O 0.926 -2.321 1.160", "H -1.177 3.307 -2.241", "H 0.930 2.828 -1.215", "H -1.022 3.125 0.136", "H -2.136 0.265 -2.254", "H -1.677 -0.425 -0.138", "H 1.920 -0.414 -2.513", "H 0.705 -2.405 -1.975", "H 0.163 -1.173 -3.951", "H 1.493 0.515 0.015", "H 0.083 0.748 1.642", "H 0.344 1.540 2.981", "H -0.108 -1.987 2.634", "H -0.573 -0.635 3.189", "H 0.846 -1.384 0.773", "H 0.523 -2.902 0.497"], "intermediate 1": ["Si -0.553 2.392 -1.493", "Si -0.540 0.073 -1.114", "Si 0.903 -1.217 -2.443", "O 0.644 0.162 0.381", "O -0.491 1.343 2.495", "O -0.507 -1.190 3.743", "O 0.959 -2.219 1.560", "H -0.344 2.674 -2.945", "H 0.450 3.217 -0.754", "H -1.888 2.975 -1.155", "H -1.590 -0.038 -2.307", "H -1.499 -0.566 -0.158", "H 0.356 -2.596 -2.632", "H 0.998 -0.628 -3.813", "H 2.308 -1.399 -1.965", "H 1.501 0.567 0.174", "H -1.372 1.622 2.204", "H -0.065 0.948 1.680", "H -0.576 -0.273 3.396", "H -0.011 -1.656 3.035", "H 0.869 -1.345 1.080", "H 0.445 -2.847 1.031"], "saddle 2": ["Si 2.240 0.468 -1.713", "Si 0.452 -0.789 -0.855", "Si 2.360 -2.122 0.549", "O -0.308 -0.440 0.661", "O -3.328 2.384 0.787", "O -3.040 -0.343 0.906", "O -0.507 2.367 1.070", "H 2.667 1.470 -0.692", "H 3.438 -0.373 -2.001", "H 1.947 1.248 -2.957", "H -0.705 -0.043 -1.536", "H 0.287 -2.095 -1.571", "H 1.983 -3.111 1.636", "H 3.542 -1.428 1.195", "H 3.051 -3.025 -0.448", "H -2.060 -0.427 0.799", "H -3.590 2.641 -0.110", "H 0.164 -0.829 1.417", "H -3.313 1.395 0.775", "H -3.417 -0.840 0.165", "H -1.476 2.490 0.968", "H -0.390 1.400 0.955"], "intermediate 2": ["Si 1.984 0.054 2.653", "Si 1.910 -1.168 0.644", "Si -1.405 1.315 1.066", "O 0.607 -0.727 -0.288", "O -1.550 -2.204 -1.386", "O 0.458 0.375 -2.804", "O -2.300 0.365 -2.448", "H 0.798 -0.202 3.512", "H 3.195 -0.369 3.414", "H 2.091 1.516 2.408", "H 1.842 -2.625 0.947", "H 3.160 -0.937 -0.129", "H -2.274 0.901 2.244", "H -2.531 1.760 0.130", "H -0.999 2.694 1.564", "H -0.052 -0.045 0.175", "H -1.951 -1.405 -1.788", "H -0.742 -1.844 -0.964", "H 0.885 1.244 -2.789", "H 0.630 -0.010 -1.911", "H -2.423 0.844 -1.610", "H -1.338 0.468 -2.642"], "saddle 3": ["Si 1.202 -2.024 1.695", "Si 1.437 0.250 1.157", "Si 0.271 3.551 -1.010", "O 0.265 0.667 0.073", "O -0.150 -1.083 -1.972", "O -2.095 -2.527 -0.675", "O -2.315 -0.112 0.817", "H 1.279 -2.867 0.471", "H 2.280 -2.464 2.625", "H -0.106 -2.287 2.353", "H 2.800 0.488 0.598", "H 1.341 1.067 2.402", "H 1.419 3.967 -1.909", "H -0.900 3.982 -1.870", "H 0.296 4.694 -0.014", "H 0.271 1.760 -0.331", "H -1.376 -2.084 -1.191", "H -0.517 -0.597 -2.726", "H -1.647 -3.225 -0.173", "H 0.010 -0.396 -1.274", "H -2.342 -0.989 0.378", "H -1.425 0.230 0.575"], "the products' complex": ["Si -2.536 0.764 1.168", "Si -2.045 0.077 -1.040", "Si 1.646 1.623 0.964", "O -0.901 -1.050 -1.135", "O 2.699 -1.831 -0.367", "O 0.222 -2.197 0.922", "O 1.302 -0.595 -2.464", "H -1.387 1.443 1.833", "H -2.917 -0.383 2.043", "H -3.677 1.727 1.192", "H -3.359 -0.362 -1.620", "H -1.698 1.329 -1.793", "H 3.091 1.621 0.627", "H 1.343 0.479 1.856", "H 1.311 2.890 1.660", "H 0.848 1.521 -0.279", "H 2.324 -1.374 -1.153", "H 1.898 -2.014 0.175", "H 0.205 -1.564 1.655", "H -0.253 -1.731 0.158", "H 1.456 0.361 -2.430", "H 0.427 -0.735 -1.972"]}, "run_times": ["search by a learned potential (OrbMol-v2) plus a model of solvation, 3 runs (11 to 22 atoms): 46 to 1,271 s each on 16 vCPUs (AMD EPYC).", "convergence of saddles, with the descents to their ends, by B3LYP-D4 in C-PCM water, in PySCF, 3 runs (22 atoms): 454 to 828 s each on 8 vCPUs (AMD EPYC).", "relaxation of the lowest candidates by B3LYP-D4 in C-PCM water, in PySCF, 4 runs (22 atoms): 215 to 364 s each on 8 vCPUs (AMD EPYC).", "vibrations by B3LYP-D4 in C-PCM water, in PySCF, 7 runs (22 atoms): 388 to 486 s each on 16 vCPUs (AMD EPYC).", "relaxation of the lowest candidates by B3LYP-D4 in C-PCM water, in PySCF, 5 runs (3 to 11 atoms): 15 to 108 s each on 4 vCPUs (AMD EPYC).", "vibrations by B3LYP-D4 in C-PCM water, in PySCF, 5 runs (3 to 11 atoms): 7 to 121 s each on 4 vCPUs (AMD EPYC).", "search by a learned potential (OrbMol-v2) plus a model of solvation, 3 runs (3 to 9 atoms): 10 to 26 s each on 4 vCPUs (AMD EPYC).", "def2-TZVPD single points in PySCF, in four functionals in SMD water, and in ωB97M-V also in C-PCM and a vacuum, 12 runs (3 to 22 atoms): 18 to 393 s each on 4 vCPUs (AMD EPYC)."]}